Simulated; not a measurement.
{"formula": "Sm3ReO7", "space_group": "Amm2", "property": "surface energy and band edges", "of": {"face": "(1 1 1)", "terminations": ["O, with ReO at 0.13 Å beneath it as cut", "O, with O at 0.12 Å and Sm at 0.42 Å beneath it as cut"]}, "method": {"name": "r²SCAN on a slab", "program": "our DFT code"}, "notes": ["The cut breaks 17.4 Sm–O (2.27 to 3.19 Å) and 3.2 Re–O (1.99 to 2.01 Å) bonds per nm², for the two new faces together.", "The slab's two sides differ, so its energy and stress are their means, and any pair of numbers is in the order of the terminations.", "The slab is bare and stoichiometric. A learned potential (PET-OMat) chose its cut.", "The values leave out spin–orbit coupling.", "The remaining notes are on the crystal's structure and ground state.", "Sm is calculated as trivalent, with its 4f electrons held in the core, so their moment and levels are left out. Its PAW file is pslibrary's, regenerated with an added f projector that was set by agreement with VASP.", "Sm's empty 4f level may really lie below the conduction band, and narrow the gap.", "r²SCAN can choose the wrong magnetic order, or give one to a crystal that really has none."], "caution": "Some of these results are doubtful; see the notes after them.", "structure": {"cell": {"a": 7.507, "b": 10.676, "c": 7.527}, "sites": [["Sm", "4c", 0.2469, 0, 0], ["Sm", "4d", 0, 0.2209, 0.3373], ["Sm", "4e", 0.5, 0.2257, 0.7416], ["Re", "4c", 0.2523, 0, 0.541], ["O", "2a", 0, 0, 0.4603], ["O", "2b", 0.5, 0, 0.6361], ["O", "4d", 0, 0.1341, 0.0625], ["O", "4e", 0.5, 0.1314, 0.0186], ["O", "8f", 0.2126, 0.1245, 0.7367], ["O", "8f", 0.2918, 0.1324, 0.377]], "relaxed_in": "r²SCAN", "starting_structure": "a calculated one from the Materials Project", "slab": {"atoms": 220, "thickness_A": 23.8, "surface_cell": {"a": 6.53, "b": 19.53, "gamma": 96.3}}}, "values": {"mean_surface_energy_J_per_m2": null, "ionisation_energy_eV": null, "electron_affinity_eV": null}, "ground_state": {"method": "r²SCAN", "program": "our DFT code", "energy_above_hull_meV_per_atom": 29, "magnetic_order_without_4f_moments": "antiferromagnetic"}, "notes_on_the_results": {"notes": ["Those differ slightly, which adds to the error of any difference between the runs, and can by itself fail a check.", "As cut, the slab has an electric field inside, from a polar cut or from charge that passes between its sides, and it wasn't relaxed. Another termination of this face needn't have one. Such a field tilts a slab's levels, and makes its energy depend on its thickness. So its figures are unreliable, and none is given as a value.", "The remaining notes are on the crystal's structure and ground state.", "The crystal's relaxation began in space group Cmcm with 22 atoms in the primitive cell, and didn't keep that symmetry.", "Without a U, the gap in r²SCAN of a compound with moments on an open d shell can be several times too narrow.", "The ground state leaves out spin–orbit coupling, which is strong on Re, and can change or remove the moments, and with them the order and any gap."], "on_the_method": {"known_error": "None applies, since it gives no value."}}, "run_times": {"this_property": ["The learned potential PET-OMat, first guess at the structure, which DFT may not use (44 atoms): 9 s on 4 vCPUs (AMD EPYC).", "The learned potential PET-OMat, screening and relaxations of candidate slabs, 6 runs: from 8 s (at most 96 atoms) to 12 min (at most 200 atoms, 9 faces) on 16 vCPUs, summing to 24 min.", "Our DFT code, r²SCAN single point, 17 runs (spin-polarised): from 99 s (44 atoms, 60 k-points) to 52 min (220 atoms, 10 k-points, cell with vacuum) on 16 vCPUs, summing to 4.5 h.", "Our DFT code, r²SCAN single point, 9 runs (spin-polarised): from 13 min (132 atoms, 36 k-points, cell with vacuum) to 65 min (220 atoms, 27 k-points, cell with vacuum) on 32 vCPUs (Intel Xeon), summing to 5.3 h.", "Our DFT code, r²SCAN relaxation in a fixed cell, 5 runs (spin-polarised, cell with vacuum): from 4.9 min (88 atoms, 8 k-points, 14 steps) to 31 min (88 atoms, 8 k-points, 15 steps) on 16 vCPUs, summing to 97 min.", "Our DFT code, r²SCAN relaxation in a fixed cell, 4 runs (spin-polarised, cell with vacuum): from 29 min (132 atoms, 12 k-points, 8 steps) to 39 min (176 atoms, 18 k-points, 14 steps) on 32 vCPUs (Intel Xeon), summing to 2.4 h.", "Our DFT code, r²SCAN single point with band energies, 2 runs (176 atoms, 45 k-points, bands at 17 k-points, spin-polarised, cell with vacuum): 36 to 42 min each on 32 vCPUs (Intel Xeon).", "Our DFT code, r²SCAN single point with band energies (22 atoms, 36 k-points, bands at 1 k-point, spin-polarised): 52 s on 4 vCPUs (Intel Xeon).", "Our DFT code, r²SCAN single point with band energies (22 atoms, 64 k-points, bands at 1 k-point, spin-polarised): 27 s on 16 vCPUs (Intel Xeon).", "Our DFT code, HSE06 single point with band energies (22 atoms, 36 k-points, bands at 2 k-points, spin-polarised): 7.2 min on 16 vCPUs (Intel Xeon).", "Our DFT code, HSE06 single point, unfinished (88 atoms, 8 k-points, spin-polarised, cell with vacuum): 13 h on 32 vCPUs (Intel Xeon).", "Our DFT code, r²SCAN single point (264 atoms, 8 k-points, spin-polarised, cell with vacuum): 1.7 h on 32 vCPUs (Intel Xeon).", "Our DFT code, r²SCAN single point, out of memory, 2 runs (264 atoms, 24 k-points, spin-polarised, cell with vacuum): 16 to 18 s each on 16 vCPUs (Intel Xeon).", "Our DFT code, HSE06 single point, out of memory (132 atoms, 8 k-points, spin-polarised, cell with vacuum): 2.1 min on 16 vCPUs (Intel Xeon).", "Together these used 848 vCPU-hours.", "These runs were for 8 cuts of its faces together."]}}